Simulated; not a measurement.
{"formula": "La2(SO4)3", "space_group": "R-3c", "property": "spin–orbit splittings at the band edges", "method": {"name": "r²SCAN with spin–orbit coupling", "program": "dft", "known_error": "In our tests on 11 semiconductors with no atom heavier than tellurium, r²SCAN's split-off energies were typically 5% under the measured ones (in Carrier and Wei, arXiv:cond-mat/0403409), while its gaps are usually too narrow, and its spin splittings have had only one test against measurement (Sakano et al., arXiv:1205.3005)."}, "notes": ["The bands, and so the gap, were made self-consistent with spin–orbit coupling, with no atom moved.", "The crystal has an inversion, which with time reversal keeps every level twofold, so no band's spins are split.", "Coordinates of k are in the reciprocal axes of the conventional cell.", "The remaining notes are on the crystal's structure and ground state.", "The gap in r²SCAN is typically 20 to 30% too narrow, by our tests."], "caution": "The crystal's structure or ground state is in some doubt; see the notes after the results.", "values": {"r²SCAN_gap_without_the_coupling_eV": 5.49, "r²SCAN_gap_with_the_coupling_eV": 5.43, "valence_top_at": "near k = (0, 0.42, 0.83)", "conduction_bottom_at": "Γ", "valence_spin_splitting_meV": 0, "valence_spin_splitting_coefficient_α_eV_Å": 0, "conduction_spin_splitting_meV": 0, "conduction_spin_splitting_coefficient_α_eV_Å": 0}, "structure": {"cell": {"a": 9.681, "c": 24.652}, "sites": [["La", "12c", 0, 0, 0.1412], ["S", "18e", 0.2809, 0, 0.25], ["O", "36f", 0.0351, 0.2266, 0.9091], ["O", "36f", 0.0233, 0.2053, 0.2016]], "relaxed_in": "r²SCAN", "starting_structure": "a calculated one from the Materials Project"}, "ground_state": {"method": "r²SCAN", "program": "dft", "energy_above_hull_meV_per_atom": 42, "magnetic_order": "none"}, "notes_on_the_results": {"notes": ["Without the coupling, neither edge is a threefold level that lies clear of the other bands, so no split-off energy is given.", "The remaining notes are on the crystal's structure and ground state.", "The crystal lies 42 meV per atom above another structure of this formula, one built by analogy with a form of Pr₂S₃O₁₂, in space group C2/c."]}, "run_times": {"this_property": ["r²SCAN+SOC single point with band energies (34 atoms, 16 k-points, with a search for the band edges over many further k-points): 22 s on 16 vCPUs (AMD EPYC)."]}}